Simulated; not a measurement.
{"formula": "Y2RhSi2", "space_group": "C2/m", "property": "magnetic ground state among collinear orders", "method": {"name": "r²SCAN", "program": "dft", "known_error": "On metals with no moment on V to Ni or in an f shell in our tests, it told rightly whether a magnet has a net moment or is an antiferromagnet in 4 of 7, gave moments to 7 of 18 that have no magnetic order, and made weak magnets' moments several times too large."}, "notes": ["The moments are spins alone, and a site's is that within a sphere whose radius is about 0.4 of its atom's shortest bond.", "A label such as Y1 counts that element's sites, in the structure's order.", "The polarisation is averaged over about 0.1 eV.", "r²SCAN can give a metal moments that are too large, or that the real one lacks, and can choose the wrong order."], "caution": "Some of these results are doubtful; see the notes after them.", "values": {"magnetic_order": "ferromagnetic", "kind_of_order_is_decided_in_this_method": true, "net_moment_μB_per_formula_unit": 0.58, "magnetisation_T": 0.069, "site_moments_μB": {"Y1": 0.04, "Y2": 0.17}, "spin_polarisation_at_fermi_level_percent": 29, "list_of_orders": [{"order": "parallel spins", "energy_meV_per_magnetic_atom": 0}, {"order": "spins opposed in all of the Y2–Y2 pairs at 7.51 Å", "energy_meV_per_magnetic_atom": 13.1}, {"order": "no moments", "energy_meV_per_magnetic_atom": 54}]}, "structure": {"cell": {"a": 10.628, "b": 4.199, "c": 10.064, "beta": 119.04}, "sites": [["Y", "4i", 0.0031, 0, 0.1776], ["Y", "4i", 0.1861, 0, 0.6043], ["Rh", "4i", 0.2714, 0, 0.1205], ["Si", "4i", 0.3576, 0, 0.9352], ["Si", "4i", 0.4943, 0, 0.6231]], "relaxed_in": "r²SCAN", "starting_structure": "a calculated one from the Materials Project"}, "ground_state": {"method": "r²SCAN", "program": "dft", "energy_above_hull_meV_per_atom": 0}, "notes_on_the_results": {"notes": ["By their coarse meshes of k-points, the list's energies can be several meV off.", "This is the lowest state found from 14 collinear starts. The list's distances and energies, per magnetic atom, are from rougher runs with fewer k-points, on the structure relaxed from parallel spins. With the full k-points, and relaxed only where that promised a gain, the best other state lies 12.5 meV per magnetic atom higher. Most of the moment lies outside the spheres of the atoms that count as magnetic, so these energies aren't couplings between those atoms' spins. The atoms that count as magnetic here are half of the Y."]}}